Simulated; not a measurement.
{"formula": "UWC2", "space_group": "Pnma", "property": "magnetic ground state among collinear orders", "method": {"name": "r²SCAN", "program": "dft", "known_error": "On compounds of Ce, Yb and the actinides in our tests, it told rightly whether a magnet has a net moment or is an antiferromagnet in 29 of 41, and gave moments to 30 of 43 that have no magnetic order."}, "notes": ["The moments are spins alone, and a site's is that within a sphere whose radius is about 0.4 of its atom's shortest bond.", "A label such as C1 counts that element's sites, in the structure's order.", "The values with spin–orbit coupling rest on a further run, with no atom moved and the spins started along c. All the others leave it out.", "A partly filled 5f shell has several states in r²SCAN, and a calculation can end in one that is up to 0.1 eV per atom above the lowest, with another gap and another ranking of the magnetic orders. In our tests, r²SCAN's volumes for metals with moments on uranium ran from 4% too small to 7% too large. In our tests against measurement, r²SCAN bound uranium's carbides too weakly, by 0.05 to 0.3 eV per atom, and most where they have least carbon.", "The moments on uranium are the spins alone, without the orbital moment, which opposes the spin and is usually as large or larger. The real moments on uranium, and their order, may be quite different, and in many such metals they vanish.", "DFT can miss strong correlation in the 5f bands of uranium, so the real states at the Fermi level may be quite different.", "r²SCAN can give a metal moments that are too large, or that the real one lacks, and can choose the wrong order."], "caution": "Some of these results are doubtful; see the notes after them.", "structure": {"cell": {"a": 5.694, "b": 3.254, "c": 10.963}, "sites": [["U", "4c", 0.0793, 0.25, 0.1414], ["W", "4c", 0.4214, 0.25, 0.897], ["C", "4c", 0.166, 0.25, 0.7546], ["C", "4c", 0.2451, 0.25, 0.491]], "relaxed_in": "r²SCAN", "starting_structure": "a calculated one from the Materials Project"}, "values": {"magnetic_order": "antiferromagnetic", "kind_of_order_is_decided_in_this_method": true, "net_moment_μB_per_formula_unit": 0.0, "site_moments_μB": {"U": [1.01, -1.01, 0.94, -0.94], "C1": [0.06, -0.06, 0.0], "C2": [0.04, -0.04]}, "with_spin_orbit": {"sizes_of_spin_moments_μB": {"U": 0.79}}, "without_it_on_the_same_k_points": {"sizes_of_spin_moments_μB": {"U": 0.97}}, "list_of_orders": [{"order": "the ground state's order (spins opposed in none of the U–U pairs at 3.25 Å, none at 3.62 Å and half at 3.71 Å)", "energy_meV_per_magnetic_atom": -7.0}, {"order": "spins opposed in none of the U–U pairs at 3.25 Å, all at 3.62 Å and all at 3.71 Å", "energy_meV_per_magnetic_atom": -1.7}, {"order": "spins opposed in none of the U–U pairs at 3.25 Å, none at 3.62 Å and all at 3.71 Å", "energy_meV_per_magnetic_atom": -1.0}, {"order": "parallel spins", "energy_meV_per_magnetic_atom": 0}, {"order": "spins opposed in all of the U–U pairs at 3.25 Å, half at 3.62 Å and none at 3.71 Å", "energy_meV_per_magnetic_atom": 78}]}, "ground_state": {"method": "r²SCAN", "program": "dft", "energy_above_hull_meV_per_atom": 0}, "notes_on_the_results": {"notes": ["By their coarse meshes of k-points, the list's energies can be several meV off.", "Learned potentials relaxed some other structures of this formula and put them higher, and DFT didn't calculate them, so one may still be lower.", "Spins are parallel out to 3.62 Å, and opposed in half of the U–U pairs at 3.71 Å and in half at 4.94 Å.", "This is the lowest state found from 11 collinear starts. The list's distances and energies, per U, are from rougher runs with fewer k-points, on the structure relaxed from parallel spins. With the two compared states relaxed and with the full k-points, this state lies 6.9 meV per U below parallel spins. The list leaves out further states, from +1.7 up.", "Spin–orbit coupling takes the ground state's density of states at the Fermi level from 0.56 to 0.70 per eV per atom."]}}